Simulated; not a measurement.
{"formula": "SrMoO4", "space_group": "I4_1/a", "property": "Raman spectrum", "method": {"name": "harmonic modes at Γ, from force constants, Born charges and Raman tensors by perturbation theory in r²SCAN, with Placzek's formula for a powder's areas at 532 nm and 300 K, off resonance", "program": "The DFT code, with our own scripts for the modes, their symmetries and their areas", "known_error": "In our tests on 40 insulators, half of 110 measured Raman lines were met within 1.4%, and nine in ten within 7%; the line of largest area was the one that is measured strongest in 8 of 10 crystals (whose spectra we took from memory), and no efficiency was set against a measured one."}, "notes": ["Strongest means of largest area. Widths aren't calculated, and a narrow line may stand taller.", "The remaining notes are on the crystal's structure and ground state.", "In a wide-gap oxide of Ti, V, Nb, Ta, Mo or W, the gap in r²SCAN is typically 0 to 15% below the measured edge of absorption, by our tests."], "caution": "The crystal's structure or ground state is in some doubt; see the notes after the results.", "values": {"lines_allowed_by_symmetry": 13, "strongest_line_cm-1": 902, "strongest_line_percent_of_area": 36, "strongest_line_efficiency_1e-9_per_cm_per_sr": 310, "total_efficiency_1e-9_per_cm_per_sr": 860, "lines": [{"frequency_cm-1": 96, "symmetry": "Bg", "area_percent_of_strongest": 20, "kinetic_energy_and_motion": "Mo 63%, O 22%; shifts MoO₄ groups"}, {"frequency_cm-1": 326, "symmetry": "Ag", "area_percent_of_strongest": 49, "kinetic_energy_and_motion": "O 100%; bends MoO₄ groups"}, {"frequency_cm-1": 330, "symmetry": "Bg", "area_percent_of_strongest": 36, "kinetic_energy_and_motion": "O 99%; bends MoO₄ groups"}, {"frequency_cm-1": 371, "symmetry": "Bg", "area_percent_of_strongest": 10, "kinetic_energy_and_motion": "O 94%; bends MoO₄ groups"}, {"frequency_cm-1": 383, "symmetry": "Eg", "area_percent_of_strongest": 10, "kinetic_energy_and_motion": "O 92%; bends MoO₄ groups"}, {"frequency_cm-1": 801, "symmetry": "Eg", "area_percent_of_strongest": 16, "kinetic_energy_and_motion": "O 79%, Mo 21%; stretches Mo–O antisymmetrically"}, {"frequency_cm-1": 849, "symmetry": "Bg", "area_percent_of_strongest": 12, "kinetic_energy_and_motion": "O 78%, Mo 22%; stretches Mo–O antisymmetrically"}, {"frequency_cm-1": 902, "symmetry": "Ag", "area_percent_of_strongest": 100, "kinetic_energy_and_motion": "O 100%; stretches Mo–O symmetrically"}], "other_lines_cm-1": [115, 141, 164, 189, 238], "optical_modes_by_where_symmetry_allows_them": {"Raman": "3Ag + 5Bg + 5Eg", "infrared": "4Au + 4Eu", "neither Raman nor infrared": "3Bu"}, "mean_electronic_permittivity": 3.46}, "structure": {"origin_choice": 2, "cell": {"a": 5.411, "c": 11.987}, "sites": [["Sr", "4a", 0, 0.25, 0.125], ["Mo", "4b", 0, 0.25, 0.625], ["O", "16f", 0.138, 0.0137, 0.7065]], "relaxed_in": "r²SCAN", "starting_structure": "a measured one from the Crystallography Open Database"}, "measured": ["The measured highest Raman-active phonon that isn't an LO mode is 888 cm⁻¹, by Raman scattering, on a single crystal (Frank et al., Crystals, 2019).", "A measured frequency includes anharmonicity, which a harmonic one leaves out, and a mode that the measurement doesn't see can lie higher."], "ground_state": {"method": "r²SCAN", "program": "dft", "energy_above_hull_meV_per_atom": 0, "magnetic_order": "none"}, "notes_on_the_results": {"notes": ["Of the 13 lines, 8 are described in full. What is described has about 90% of the area, and takes in the 8 strongest.", "A separate calculation of its harmonic spectrum, by frozen waves, found no imaginary mode at its own wavevectors.", "The remaining notes are on the crystal's structure and ground state.", "Learned potentials relaxed some other structures of this formula and put them higher, and DFT didn't calculate them, so one may still be lower."]}, "run_times": {"this_property": ["r²SCAN DFPT Γ-point phonons, permittivity and Born charges with their ground state (12 atoms, 75 k-points): 78 s on 16 vCPUs (AMD EPYC).", "r²SCAN DFPT Raman tensors and χ⁽²⁾ with their ground state (12 atoms, 3×3×3 k-mesh, 4×4×4 k-mesh for the field's response in a reduced basis): 2.8 min on 16 vCPUs (AMD EPYC).", "Together these used 65 vCPU-minutes."]}}